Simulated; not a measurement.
{"formula": "TlPbO2Br", "space_group": "P2_1/m", "property": "refractive index and optical absorption", "method": {"name": "r²SCAN+rVV10 by independent particles, moved to HSE06's gap, without excitons, local fields, phonons or spin–orbit coupling", "program": "dft", "known_error": "In our tests on 54 crystals with direct gaps over 1.2 eV, it missed the refractive index measured below the gap by 3% on average, while Abbe numbers were about a quarter too high, and absorption near the edge was often only half the measured."}, "notes": ["Local fields would lower the index and the absorption most for light polarised perpendicular to its layers. In our tests on four layered semiconductors, that index less the one within the layers was 0.2 to 0.6 too high, so a large birefringence may be half the real one, and a small one many times too small or of the wrong sign. If p, d or f levels of Tl and Pb form a band edge, spin–orbit coupling mixes them, which can brighten a weak or forbidden transition, though not one that parity forbids, and can shrink the spread between polarisations.", "The onsets share the error of HSE06's gap. In our tests on 150 semiconductors to which it gave 1 to 4 eV, HSE06 missed the measured gap by 0.3 eV on average, and was up to about 1 eV too narrow in ionic ones.", "The remaining notes are on the crystal's structure and ground state.", "The gap in r²SCAN+rVV10 is typically 20 to 30% too narrow, by our tests."], "caution": "Some of these results are doubtful; see the notes after them.", "values": {"refractive_index_at_long_wavelengths": 2.32, "electronic_permittivity": 5.39, "refractive_index_at_589_nm": 2.65, "refractive_index_at_589_nm_by_polarisation": {"along b": 2.47, "at 38° from a": 2.63, "at 48° from c": 2.84}, "birefringence_at_long_wavelengths": 0.147, "birefringence_at_589_nm": 0.379, "abbe_number": null, "onset_of_direct_absorption_at_1_per_μm_eV": 2.11, "onset_above_band_gap_eV": 0.11, "onset_of_direct_absorption_at_10_per_μm_eV": 2.96, "direct_absorption_at_589_nm_per_μm": 0.86, "efficiency_of_an_ideal_solar_cell_0.5_μm_thick_by_direct_absorption_percent": 19.1}, "structure": {"cell": {"a": 6.376, "b": 4.119, "c": 8.141, "beta": 79.85}, "sites": [["Tl", "2e", 0.1312, 0.25, 0.114], ["Pb", "2e", 0.2053, 0.25, 0.5817], ["Br", "2e", 0.5233, 0.25, 0.1816], ["O", "2e", 0.0179, 0.25, 0.8718], ["O", "2e", 0.981, 0.25, 0.3805]], "relaxed_in": "r²SCAN+rVV10", "starting_structure": "a calculated one from the Alexandria database"}, "ground_state": {"method": "r²SCAN+rVV10", "program": "dft", "energy_above_hull_meV_per_atom": 41, "magnetic_order": "none"}, "notes_on_the_results": {"notes": ["Every transition is moved up by 0.65 eV, which makes the least direct gap 2.09 eV, as in HSE06. The band gap in HSE06 is 2.00 eV, and without phonons nothing is absorbed between the two.", "The transition across r²SCAN+rVV10's least direct gap, at Γ, is weak: its Kane energy 2|p|²/m is 0.26 eV, as a mean over polarisations. The first transition at that point whose mean Kane energy is 1 eV or more lies 1.78 eV higher.", "Some polarisation reaches 1 per μm at 2.09 eV, and at 2.26 eV all of them do, a spread of 0.18 eV. The first polarisation lies at 47° from a and the last along b, 90° apart.", "Up to 9 eV, the mean ε₂, smoothed by 0.1 eV, has peaks of 5.7 at 5.7 eV and 6.6 at 6.9 eV.", "Light of 589 nm lies above the direct gap, so the index there is the real part of a complex one, which we haven't tested and which can change fast with the wavelength. The mean index rises by 0.1419 from 656 to 486 nm, for an Abbe number of 11.7, which doesn't count, since the crystal absorbs at or near those wavelengths.", "Sunlight (AM1.5G) offers 14.6 mA/cm² above the band gap of 2.00 eV, of which a film 500 nm thick on a mirror, with no reflection at its front, absorbs 12.2 by direct transitions. With only the radiative loss of a perfect absorber with that gap, a film's efficiency would be 19.1%.", "The remaining notes are on the crystal's structure and ground state.", "The crystal's relaxation moved far from the starting structure."]}, "run_times": {"this_property": ["HSE06 single point with band energies (10 atoms, 80 k-points, bands at 3 k-points): 32 s on 16 vCPUs (Intel Xeon).", "r²SCAN+rVV10 single point with independent-particle optics (10 atoms, 80 k-points, 87 bands, k·p interpolation between the k-points): 44 s on 4 vCPUs (Intel Xeon).", "r²SCAN+rVV10 single point with independent-particle optics (10 atoms, 80 k-points, 1 k-point for the optics, 15 empty bands): 23 s on 4 vCPUs (Intel Xeon).", "Together these used 13 vCPU-minutes."]}}